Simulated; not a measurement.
{"formula": "Ni9ZnAs2", "space_group": "I4/mmm", "property": "Bader charges", "method": {"name": "r²SCAN, with Bader's analysis of the density", "program": "our DFT code", "known_error": "In our tests on over 100 crystals, our DFT code's and VASP's mean charges of an element differed by 0.01 e in the median, and by about 0.3 e at most, in perchlorates, where our DFT code's match a calculation with all the electrons."}, "notes": ["Sites are numbered by element in the order of the structure's list, and are given only where an element's atoms differ by 0.05 e or more.", "A Bader charge is not an oxidation state: in a salt it's usually smaller, and in an alloy it also counts how the atoms share the space.", "Our own script averages the atoms' charges, and gives any maximum of the density on a bond between two like atoms of a non-metal or metalloid to those atoms.", "Electrons between the atoms, as in an electride, count as an atom's unless the density has a maximum there.", "The remaining notes are on the crystal's structure and ground state.", "r²SCAN can give a metal moments that are too large, or that the real one lacks, and can choose the wrong order."], "caution": "The crystal's structure or ground state is in some doubt; see the notes after the results.", "values": {"mean_charges_e": {"Ni": 0.01, "Zn": 0.31, "As": -0.21}, "charges_of_unlike_sites_e": {"Ni1": -0.04, "Ni2": 0.08, "Ni3": 0.04, "Ni4": -0.02}, "mean_basin_volumes_Å3": {"Ni": 10.6, "Zn": 10.4, "As": 14.1}}, "structure": {"cell": {"a": 3.575, "c": 20.943}, "sites": [["Ni", "2a", 0, 0, 0], ["Ni", "4d", 0, 0.5, 0.25], ["Ni", "4e", 0, 0, 0.3357], ["Ni", "8g", 0, 0.5, 0.0826], ["Zn", "2b", 0, 0, 0.5], ["As", "4e", 0, 0, 0.169]], "relaxed_in": "r²SCAN", "starting_structure": "a calculated one, made by putting other elements into a structure from the Materials Project or the Crystallography Open Database and relaxing it with the learned potential PET-OMat"}, "ground_state": {"method": "r²SCAN", "program": "our DFT code", "energy_above_hull_meV_per_atom": 63, "magnetic_order": "antiferromagnetic", "kind_of_order_is_decided_in_this_method": false}, "notes_on_the_results": {"notes": ["The remaining notes are on the crystal's structure and ground state.", "The magnetic order is undecided, since the lowest states are too close to rank with confidence."]}, "run_times": {"this_property": ["Our DFT code, r²SCAN single point with Bader charges (24 atoms, 392 k-points, spin-polarised): 4.4 min on 16 vCPUs (Intel Xeon)."]}}